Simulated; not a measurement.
{"material": "amorphous C₅₄Si₄₆ at 2.598 g/cm³", "nominal_atomic_percent": {"C": 54.0, "Si": 46.0}, "how_its_cells_were_made": "Learned potentials (NEPs) cooled 6 melts of about 100 atoms (starting temperature 3700 to 4100 K) at 8.1 to 36 K/ps, at the stated density. Of several coolings of each, the amorphous one of lowest energy was annealed by the learned potential PET-MAD. The amorphous ones were 6 from the NEP fitted to PBEsol. VASP, in r²SCAN+rVV10 without spin, then relaxed each glass's atoms at 0 K. Springs hindered gas molecules from forming while it was hot. The density is an input. So fast a quench leaves far more dangling bonds than a real film has, and the composition may really crystallise or unmix.", "cells": 6, "density": {"method": "It's an input.", "g_per_cm3": 2.6}, "pressure": {"method": "The static pressure at that density, in r²SCAN+rVV10 by our DFT code.", "known_error": "It was within 1.5 GPa of VASP's in 19 films. It depends on the quench, and isn't a prediction of a deposited film's stress.", "caution": "Some of these results are doubtful; see the notes after them.", "gpa": -11.5, "notes_on_the_results": {"caution": ["At this density the quenched network is strongly stretched, so the values below aren't those of a film that is free of stress."]}}, "thermal_conductivity": {"method": "Calculated by the harmonic theory of Allen and Feldman, in r²SCAN+rVV10 without spin, by our plane-wave PAW DFT code. That relaxed each cell's atoms again at its volume, to 0.003 eV/Å, and found its force constants by perturbation theory, at 500 eV and the k-point (¼, ¼, ¼). They were interpolated to 4×4×4 wavevectors, with the long-ranged forces of the Born charges. Those forces are left out in cells 1, 4, 5 and 6, where the filled and empty levels at that k-point, which may be a defect's, lie within 0.5 eV, and the levels there are smeared by 0.05 eV. A mode's diffusivity sums its couplings to the others by the heat flux, and we gave that sum's delta function a Gaussian's standard deviation of 1.7 to 1.8 meV, which is four spacings of the lower half of the modes. The modes have Bose–Einstein statistics, and the structure is frozen at every temperature. Anharmonicity, the long free paths of sound waves, any electrons' heat and a film's interfaces are left out.", "known_error": "It failed its check, and can read far too low. For 17 films of silicon nitride, silicon and carbon at room temperature, it gave a median 0.7 of the measured value, and 0.4 to 1.0 for eight in ten. It told them apart no better than one constant does. Hydrogenated silicon came out at a third of the measured value, and a bulk diamond-like carbon at under a tenth. Three carbon films read 0.8 to 1.5 at room temperature, and 0.4 to 0.9 at 100 K.", "numerical_tests": "In tests on ten networks' cells, more k-points moved the value at 300 K by 1% or less, and the Born charges' forces by up to 3%. Twice the atoms raised silicon's by 11%. VASP's force constants, with our own sum, agreed within about 1% in one cell.", "cautions": ["Some of these results are doubtful; see the notes after them."], "at_300_k_w_per_m_k": 1.3, "its_standard_error_over_the_cells": 0.02, "by_cell_at_300_k_w_per_m_k": {"1": 1.3, "2": 1.29, "3": 1.38, "4": 1.21, "5": 1.3, "6": 1.32}, "thermal_diffusivity_at_300_k_mm2_per_s": 0.647, "by_temperature_w_per_m_k": {"100 K": 0.525, "150 K": 0.833, "200 K": 1.05, "250 K": 1.2, "300 K": 1.3, "400 K": 1.42, "500 K": 1.49, "600 K": 1.53}, "notes_on_the_results": {"cautions": ["In cells 1, 2, 3, 5 and 6, halving or doubling the Gaussian changes the value at 300 K by 11 to 14%.", "In every cell, halving or doubling the Gaussian changes the value at 100 K by 21 to 29%."]}}, "minimum_thermal_conductivity": {"method": "Cahill and Pohl's formula, for comparison, with the speeds of sound from Voigt's averages of VASP's r²SCAN+rVV10 elastic constants. For those a learned potential proposed how the ions follow a strain.", "known_error": "For 17 films, the value at 300 K was a median 0.75 of the measured one, and 0.55 to 1.5 for eight in ten. It told them apart no better than one constant does.", "longitudinal_and_transverse_speeds_km_per_s": [9.99, 6.42], "at_300_k_w_per_m_k": 1.6, "at_high_temperature_w_per_m_k": 2.4}, "thermodynamics": {"method": "Our harmonic sums over the same r²SCAN+rVV10 modes of our DFT code, at constant volume.", "known_error": "They weren't checked against measurements. They leave out anharmonicity, expansion, the glass transition and the configurational entropy.", "heat_capacity_j_per_g_k": {"100 K": 0.167, "150 K": 0.344, "200 K": 0.514, "250 K": 0.658, "300 K": 0.774, "400 K": 0.936, "500 K": 1.04, "600 K": 1.1}, "vibrational_entropy_at_300_k_j_per_k_and_mole_of_atoms": 10.7, "zero_point_energy_mev_per_atom": 100.0}, "vibrations": {"method": "Our sums over the same harmonic r²SCAN+rVV10 modes and Allen–Feldman diffusivities of our DFT code, with the cells pooled. A participation ratio is 1 where all atoms share a mode's energy equally.", "known_error": "They weren't checked against measurements. In four cells of various glasses, VASP's wavenumbers agreed within about 5 cm⁻¹ (root mean square). So small a cell describes the lowest band poorly, and overstates a localised mode's participation ratio.", "columns": ["per cent of the modes", "their mean diffusivity in mm²/s", "per cent of the conductivity at 300 K", "their mean participation ratio at Γ", "per cent of the infrared intensity at Γ, by the Born charges of cells 2 and 3"], "by_wavenumber_per_cm": {"0 to 100": [0.6, 4.451, 7.1, 0.04, 0.2], "100 to 200": [5.4, 1.734, 22.8, 0.38, 0.6], "200 to 300": [13.1, 0.869, 26.0, 0.43, 0.9], "300 to 400": [16.2, 0.696, 23.1, 0.41, 2.3], "400 to 500": [12.4, 0.529, 11.7, 0.43, 3.9], "500 to 600": [12.9, 0.259, 5.0, 0.36, 10.8], "600 to 700": [12.7, 0.156, 2.4, 0.25, 30.0], "700 to 800": [11.3, 0.119, 1.3, 0.17, 26.4], "800 to 900": [8.7, 0.085, 0.6, 0.12, 14.5], "900 to 1000": [3.5, 0.043, 0.1, 0.05, 7.7], "1000 to 1100": [1.5, 0.007, 0.0, 0.03, 1.5], "1100 to 1200": [0.3, 0.004, 0.0, 0.02, 0.7], "1200 to 1300": [0.3, 0.009, 0.0, 0.03, 0.0], "1300 to 1400": [0.6, 0.0, 0.0, 0.02, 0.1], "1400 to 1500": [0.5, 0.002, 0.0, 0.02, 0.5], "1700 to 1800": [0.1, 0.0, 0.0, 0.02, 0.0]}}, "run_times": ["r²SCAN+rVV10 relaxation, perturbation theory and Allen–Feldman sums in our DFT code, 4 runs (100 atoms): 441 to 514 s each on 16 vCPUs (AMD EPYC).", "r²SCAN+rVV10 relaxation, perturbation theory with a field and Allen–Feldman sums in our DFT code, 2 runs (100 atoms): 530 to 597 s each on 16 vCPUs (AMD EPYC)."]}